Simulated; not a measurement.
{"formula": "Zn2MnO3", "space_group": "Cc", "property": "lattice thermal conductivity", "of": {"temperature_K": 300}, "method": {"name": "the phonons' Boltzmann equation with three-phonon, four-phonon and isotope scattering but none by spins, and wave-like tunnelling between branches, on forces from r²SCAN+U", "program": "The DFT code, phono3py 4.13 and FourPhonon 1.3, with our own scripts for the force constants", "known_error": "In our test of r²SCAN near 300 K on 44 crystals that are bonded in three dimensions, it lay typically 13% above single crystals' measured values and 50% above polycrystals', and one in ten was off by a factor of 2. None of those was a metal or a magnet, or held hydrogen."}, "notes": ["The conductivity is a mean over directions, for the perfect lattice as it is at 0 K, whether or not that survives to this temperature.", "The force constants were fitted to the forces in 142 randomly displaced supercells, with Born charges found by perturbation theory with PBEsol+U, on the crystal as relaxed in that, with a U of 3.9 eV on Mn.", "The forces are those of the antiferromagnetic state that was calculated, at 0 K. Heat that the spins carry is left out, and so is their scattering of phonons. That scattering would lower the lattice's part, above all where the spins are disordered. In our test at 300 K, MnF₂, MnO and MnTe, and NiO and Fe₂O₃ with a U, came out at 0.7 to 1.4 times their measured conductivities, but Cr₂O₃ at 3.4 times.", "The strongest bonds set the cubic forces' share, which says little of a loosely held atom.", "The carriers' medians are weighted by the heat that each mode carries, and that of the free path needn't be the product of the other two. These medians follow whichever modes still carry the heat, so more scattering can raise them.", "Branches are counted from the lowest at each wavevector.", "The phonons' mesh has 810 wavevectors, and a listed mode's share of the heat is that of all its equivalent wavevectors together. The modes nearest Γ also stand for the longer waves that the mesh misses, so their shares, and those of the lowest frequencies, depend on the mesh. The four-phonon rates are sampled at random, so the lifetime and share of a mode that is scattered mostly that way can be far off.", "Tunnelling between branches is in the conductivity, and is left out of the shares of the heat and of the medians.", "This cell is nearly made up of copies of a smaller one, whose branches it folds together, so tunnelling's share isn't settled. In our test, on structures that a learned potential relaxed and with its forces, practically pure MgO, Si and AlN in cells of 16 to 64 atoms got 11 to 25% less conductivity than in their own cells, and up to 22% of it counted as tunnelling, against under 1%.", "The crystal is taken as perfectly ordered, and any mixing of its elements on one kind of site, as in a solid solution, would usually lower the conductivity, and greatly if their masses differ widely.", "An element's sites are numbered in the order in which the structure lists them.", "The heat capacity and the diffusivity too are the vibrations' alone.", "Wavevectors q are in the reciprocal axes of the conventional cell. After ≡ comes the shortest equivalent one.", "The remaining notes are on the crystal's structure and ground state.", "In our tests on oxides of divalent Mn or Ni, the gap in r²SCAN with a U was mostly too narrow, by up to 1.8 eV.", "r²SCAN+U can choose the wrong magnetic order, or give one to a crystal that really has none."], "values": {"conductivity_W_per_m_K": 26, "conductivity_by_axis_W_per_m_K": {"a": 26, "b": 26, "c": 27}, "principal_conductivities_W_per_m_K": [25, 26, 27], "isotopically_pure_conductivity_W_per_m_K": 27, "conductivity_in_100_nm_grains_W_per_m_K": 14, "conductivity_by_axis_within_one_100_nm_grain_W_per_m_K": {"a": 14, "b": 14, "c": 15}, "frequency_below_which_heat_is_carried_in_100_nm_grains_cm-1": {"50%": 91, "90%": 181}, "percent_of_heat_by_the_lowest_three_branches_in_100_nm_grains": 49, "lattice_thermal_diffusivity_mm2_per_s": 9.6, "isochoric_heat_capacity_MJ_per_m3_K": 2.72, "heat_carriers": {"median_free_path_nm": 78, "median_speed_km_per_s": 3.0, "median_lifetime_ps": 26, "percent_of_heat_capacity_that_carries_half_the_heat": 1.9}, "frequency_below_which_heat_is_carried_cm-1": {"50%": 68, "90%": 146}, "percent_of_heat_by_frequency_cm-1": {"0 to 40": 12, "40 to 60": 29, "60 to 80": 20, "80 to 100": 13, "100 to 120": 8, "120 to 140": 7, "140 to 160": 4, "160 to 180": 2, "180 to 200": 2, "over 200": 4}, "percent_of_heat_by_branch": {"1": 18, "2": 26, "3": 24, "4": 4, "5": 4, "6": 3, "7 to 36": 21}, "modes_that_carry_the_most_heat": [{"branch": 3, "at": "q = (0, 1/5, 0)", "equivalent_wavevectors": 2, "frequency_cm-1": 42, "speed_km_per_s": 6.1, "lifetime_ps": 150, "percent_of_heat": 2.8}, {"branch": 3, "at": "q = (0, 1/5, 1/9)", "equivalent_wavevectors": 4, "frequency_cm-1": 56, "speed_km_per_s": 5.9, "lifetime_ps": 91, "percent_of_heat": 2.7}, {"branch": 3, "at": "q = (0, 0, 1/9)", "equivalent_wavevectors": 2, "frequency_cm-1": 45, "speed_km_per_s": 6.3, "lifetime_ps": 120, "percent_of_heat": 2.4}, {"branch": 3, "at": "q = (1/9, 0, 0)", "equivalent_wavevectors": 2, "frequency_cm-1": 47, "speed_km_per_s": 6.7, "lifetime_ps": 110, "percent_of_heat": 2.4}, {"branch": 3, "at": "q = (1/9, 1/5, 0)", "equivalent_wavevectors": 4, "frequency_cm-1": 56, "speed_km_per_s": 5.8, "lifetime_ps": 80, "percent_of_heat": 2.3}, {"branch": 3, "at": "q = (1/9, 1/5, −1/9)", "equivalent_wavevectors": 4, "frequency_cm-1": 67, "speed_km_per_s": 6.4, "lifetime_ps": 59, "percent_of_heat": 2.0}, {"branch": 3, "at": "q = (1/9, 0, −1/9)", "equivalent_wavevectors": 2, "frequency_cm-1": 44, "speed_km_per_s": 5.4, "lifetime_ps": 95, "percent_of_heat": 1.4}, {"branch": 2, "at": "q = (0, 1/5, 1/9)", "equivalent_wavevectors": 4, "frequency_cm-1": 32, "speed_km_per_s": 3.8, "lifetime_ps": 100, "percent_of_heat": 1.3}], "heat_capacity_weighted_anharmonic_linewidth_percent_of_frequency": 0.84, "cubic_forces_at_classical_thermal_displacements_percent_of_harmonic": 22, "four_phonon_percent_of_heat_carrying_phonons_scattering": 15, "tunnelling_percent_of_conductivity": null}, "structure": {"cell": {"a": 5.656, "b": 9.817, "c": 5.626, "beta": 109.21}, "sites": [["Zn", "4a", 0.0001, 0.0839, -0.0004], ["Zn", "4a", 0, 0.247, 0.5], ["Mn", "4a", 0.0005, 0.4172, 0.9979], ["O", "4a", 0.115, 0.0819, 0.371], ["O", "4a", 0.13, 0.2447, 0.8721], ["O", "4a", 0.1317, 0.4099, 0.3817]], "relaxed_in": "r²SCAN+U (U = 1.7 eV on Mn)", "starting_structure": "a calculated one from the Alexandria database"}, "ground_state": {"method": "r²SCAN+U", "program": "dft", "energy_above_hull_meV_per_atom": 19, "magnetic_order": "antiferromagnetic"}, "notes_on_the_results": {"notes": ["The direction of the lowest principal value lies 18° from the normal to b and c.", "The conductivity would be 19% higher without four-phonon scattering, and 3% lower in the relaxation-time approximation.", "Our own correction for the longest sound waves, which phono3py's mesh samples poorly, gives 10% of the conductivity.", "The grains' walls are taken to scatter every phonon. The conductivity in grains includes 0.50 W/(m K) of tunnelling, which was calculated again with the walls' scattering added to the modes' widths. The values by axis within one grain include tunnelling.", "By the fitted force constants, the lowest optical mode at Γ is 83 cm⁻¹, moving the atoms mostly along a, with 57% of its kinetic energy on Zn (29% on Zn2 and 28% on Zn1), 28% on Mn and 15% on O; and the lowest mode of the waves that double the cell, at the zone-boundary point q = (1, 0, 0) ≡ (0, 1, 0), is 59 cm⁻¹, with 68% of its kinetic energy on Zn (53% on Zn2 and 15% on Zn1), 17% on O (11% on O2) and 15% on Mn. A mode can be low because its atoms are heavy, so these shares needn't show which atom is held most loosely.", "A separate calculation of its harmonic spectrum, by frozen waves, found no imaginary mode at its own wavevectors."]}, "run_times": {"this_property": ["Drawing of randomly displaced supercells: 2 s on 4 vCPUs (AMD EPYC).", "r²SCAN+U single point, 146 runs (spin-polarised): from 8 s (36 atoms, 12 k-points) to 75 s (60 atoms, 9 k-points) on 16 vCPUs, summing to 55 min.", "PBEsol+U single point (12 atoms, 4×4×4 k-mesh, spin-polarised): 19 s on 4 vCPUs (Intel Xeon).", "PBEsol+U single point, 2 runs (12 atoms, spin-polarised): 15 s (288 k-points) and 20 s (294 k-points) on 16 vCPUs.", "PBEsol+U relaxation (12 atoms, 5×5×5 k-mesh, spin-polarised, 4 steps): 18 s on 16 vCPUs (Intel Xeon).", "PBEsol+U single point with band energies, 2 runs (12 atoms, 294 k-points, spin-polarised): 21 s (bands at 8 k-points) and 57 s (bands at 488 k-points) on 16 vCPUs (Intel Xeon).", "PBEsol+U DFPT permittivity and Born charges with their ground state (12 atoms, 294 k-points, further k-points of its own for the field's response, spin-polarised): 4.2 min on 16 vCPUs (Intel Xeon).", "phono3py and FourPhonon, phonon Boltzmann transport with three-phonon scattering and randomly sampled four-phonon processes, after a fit of force constants to given forces (12 atoms, 810 three-phonon q-points): 8.2 min on 16 vCPUs (AMD EPYC).", "Together these used 19 vCPU-hours."]}}